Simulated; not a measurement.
{"formula": "CuInGa", "space_group": "P4_2/mmc", "property": "orbital make-up of the electronic states", "method": {"name": "r²SCAN, with Löwdin's projections of the states", "program": "our DFT code", "known_error": "In our tests on 61 crystals, our DFT code and VASP agreed within 0.05 eV on a centre and 1 point on a share nine times in ten, but another choice of orbitals often changes a share by 10 to 60% of itself, and typically moves a centre by 0.1 eV, or by 0.3 for an early metal's d and 0.7 for a metal's p."}, "notes": ["Our DFT code projects the states on free atoms' orbitals, made orthogonal by Löwdin's method, and our own script averages over energy, so counts and shares are approximate.", "A shell's centre is the mean energy of the middle 80% of its filled states, over all its element's atoms, and its marks are the means around their 10% and 90% points. Its count includes its share of the bonds, so a formally empty shell has one too.", "Energies are from the Fermi level, and states are counted down to −12 eV, or −17 for In 5s, In 5p, Ga 4s and Ga 4p. A shell may have gaps between its marks, so its centre is a mean and needn't be a level. Weight in a distant band can pull a mark far out, and the centre too.", "Densities of states are of both spins, and are converged to about 5%, except beside narrow peaks and in dips. Those at the Fermi level are averaged over about 0.1 eV, so beside a steep edge they take in its tail.", "The rest of the states lies in shells that aren't named, such as most elements' outer s, or in no orbital, as between the atoms. Most metals' empty p shells aren't projected on, so their neighbours' counts and shares take in part of that weight.", "These states are calculated without spin–orbit coupling, which would split In 5p."], "structure": {"cell": {"a": 4.246, "c": 6.132}, "sites": [["Cu", "2c", 0, 0.5, 0], ["In", "2e", 0, 0, 0.25], ["Ga", "2f", 0.5, 0.5, 0.25]], "relaxed_in": "r²SCAN", "starting_structure": "a calculated one from the Open Quantum Materials Database"}, "values": {"filled_shells": {"Cu 3d": {"electrons_per_atom": 9.7, "centre_eV": -3.71, "lower_mark_eV": -4.5, "upper_mark_eV": -3.0}, "In 5s": {"electrons_per_atom": 1.1, "centre_eV": -5.9, "lower_mark_eV": -9.3, "upper_mark_eV": -1.5}, "In 5p": {"electrons_per_atom": 2.1, "centre_eV": -3.76, "lower_mark_eV": -8.2, "upper_mark_eV": -0.7}, "Ga 4s": {"electrons_per_atom": 1.2, "centre_eV": -6.06, "lower_mark_eV": -9.3, "upper_mark_eV": -1.5}, "Ga 4p": {"electrons_per_atom": 2.1, "centre_eV": -3.37, "lower_mark_eV": -7.8, "upper_mark_eV": -0.6}}, "states_at_the_fermi_level_per_eV_per_atom": 0.31, "mean_states_per_eV_per_atom_in_ranges_from_the_fermi_level": {"−1.5 to 0 eV": 0.34, "−0.3 to 0 eV": 0.32, "0 to 0.3 eV": 0.31, "0 to 1.5 eV": 0.3}, "shares_at_the_fermi_level_percent": {"Ga 4p": 36, "In 5p": 30, "Ga 4s": 10, "Cu 3d": 9, "In 5s": 8, "the rest": 8}, "states_at_the_fermi_level_per_eV_per_atom_of_its_element": {"Cu 3d": 0.083, "In 5s": 0.073, "In 5p": 0.28, "Ga 4s": 0.09, "Ga 4p": 0.34}}, "ground_state": {"method": "r²SCAN", "program": "our DFT code", "energy_above_hull_meV_per_atom": 50, "magnetic_order": "none"}, "notes_on_the_results": {"notes": ["Within 1.5 eV of the Fermi level the density of states, per eV and atom and averaged over about 0.1 eV, is highest (0.40) at the lower end of that range. Within 1.5 eV of the Fermi level it is lowest (0.28) at the upper end of that range."]}, "run_times": {"this_property": ["Our DFT code, r²SCAN single point with density of states (6 atoms, 486 k-points, 2,816-point k-mesh for the density of states): 38 s on 4 vCPUs (Intel Xeon)."]}}